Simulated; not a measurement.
{"formula": "RbNaSiF6", "space_group": "P312", "property": "effective masses", "method": {"name": "r²SCAN without spin–orbit coupling or phonons, as the bare bands' conductivity masses, averaged over each edge's carriers at 300 K", "program": "The DFT code and BoltzTraP2 26.3.1", "known_error": "We have no test on bands as narrow as its holes', whose masses depend strongly on the functional, and whose real carriers often hop as small polarons, while in our tests the electrons' masses of 12 semiconductors were 8% off HSE06's."}, "notes": ["A carrier's mass is the harmonic mean over directions.", "The distance to the next band is the least at one k-point, among the states within 0.1 eV of the edge.", "Values are capped at 50 mₑ. A heavier mass is only rough, and the interpolation's noise can make it far too light.", "The remaining notes are on the crystal's structure and ground state.", "The gap of a halide in r²SCAN is typically 25 to 35% too narrow, by our tests."], "structure": {"cell": {"a": 5.483, "c": 5.667}, "sites": [["Rb", "1a", 0, 0, 0], ["Na", "1d", "1/3", "2/3", 0.5], ["Si", "1f", "2/3", "1/3", 0.5], ["F", "6l", 0.4169, 0.0764, 0.6724]], "relaxed_in": "r²SCAN", "starting_structure": "a calculated one from the Alexandria database"}, "values": {"electron_mass_mₑ": 0.62, "electron_masses_by_direction_mₑ": {"in the ab plane": 0.62, "along c": 0.64}, "electron_density_of_states_mass_mₑ": 0.62, "effective_density_of_conduction_states_at_300_K_per_cm3": 1.2e+19, "conduction_bottom_at": "Γ", "distance_to_the_next_conduction_band_eV": 3.09, "hole_mass_mₑ": "over 50", "hole_masses_by_direction_mₑ": {"in the ab plane": "over 50", "along c": "over 50"}, "hole_density_of_states_mass_mₑ": 48, "effective_density_of_valence_states_at_300_K_per_cm3": 8.3e+21, "valence_top_at": "M", "distance_to_the_next_valence_band_eV": 0.0}, "ground_state": {"method": "r²SCAN", "program": "dft", "energy_above_hull_meV_per_atom": 27, "magnetic_order": "none"}, "notes_on_the_results": {"notes": ["Holes, whose edge lies at M: 100 mₑ in the ab plane and 72 along c, with a harmonic mean of 90. Their density-of-states mass, with all bands and valleys, is 47.7 mₑ. At the edge's own wavevector, the next band lies 0.07 eV lower. Among the states within 0.1 eV of the edge, that vertical distance falls to zero."]}, "run_times": {"this_property": ["r²SCAN single point with band energies, 3 runs (9 atoms, 81 k-points): from 11 s (bands at 29 k-points) to 18 s (bands at 65 k-points) on 4 vCPUs (Intel Xeon), summing to 43 s.", "r²SCAN single point with band energies, 2 runs (9 atoms, 81 k-points, bands at 320 k-points): 9 to 23 s each on 16 vCPUs (Intel Xeon).", "BoltzTraP2, band interpolation and Boltzmann transport (9 atoms, 4 bands, 120 irreducible k-points): 9 s on 4 vCPUs (Intel Xeon).", "Together these used 12 vCPU-minutes."]}}